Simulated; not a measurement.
{"formula": "Cs3ThPu2Te6", "space_group": "C2/m", "property": "magnetic ground state among collinear orders", "method": {"name": "r²SCAN+rVV10", "program": "dft", "known_error": "On compounds of Ce, Yb and the actinides in our tests, it told rightly whether a magnet has a net moment or is an antiferromagnet in 29 of 41, and gave moments to 30 of 43 that have no magnetic order. Its competing phases and elements may have used any of our builds. Put on one zero, their energies agreed within 0.13 meV per atom in nine of ten, but about one magnetic run in fifty ended in another state."}, "notes": ["The moments are spins alone, and a site's is that within a sphere whose radius is about 0.4 of its atom's shortest bond.", "A label such as Te2 counts that element's sites, in the structure's order.", "A partly filled 5f shell has several states in r²SCAN, and a calculation can end in one that is up to 0.1 eV per atom above the lowest, with another gap and another ranking of the magnetic orders. In our tests, r²SCAN's volumes for metals with moments on plutonium ran from 6% too small to 10% too large.", "The moments on plutonium are the spins alone, without the orbital moment, which opposes the spin and is usually as large or larger. The real moments on plutonium, and their order, may be quite different, and in many such metals they vanish. With five 5f electrons plutonium's real moment is about 1 μB at most, and with six it is zero, so a larger spin here doesn't mean a larger real moment.", "r²SCAN+rVV10 can give a metal moments that are too large, or that the real one lacks, and can choose the wrong order."], "caution": "Some of these results are doubtful; see the notes after them.", "values": {"magnetic_order": "antiferromagnetic", "kind_of_order_is_decided_in_this_method": true, "net_moment_μB_per_formula_unit": 0.0, "site_moments_μB": {"Pu": [5.27, -5.27], "Te2": [0.04, -0.04, 0.0]}, "list_of_orders": [{"order": "the ground state's order (spins opposed in 2/3 of the Pu–Pu pairs at 4.64 Å and all at 9.24 Å)", "energy_meV_per_magnetic_atom": -2.3}, {"order": "spins opposed in 2/3 of the Pu–Pu pairs at 4.64 Å and none at 9.24 Å", "energy_meV_per_magnetic_atom": -1.8}, {"order": "parallel spins", "energy_meV_per_magnetic_atom": 0}, {"order": "spins opposed in none of the Pu–Pu pairs at 4.64 Å and all at 9.24 Å", "energy_meV_per_magnetic_atom": 2.0}, {"order": "spins opposed in all of the Pu–Pu pairs at 4.64 Å and none at 9.24 Å", "energy_meV_per_magnetic_atom": 8.4}]}, "structure": {"cell": {"a": 8.026, "b": 13.944, "c": 9.265, "beta": 106.87}, "sites": [["Cs", "2a", 0, 0, 0], ["Cs", "4g", 0, 0.3306, 0], ["Th", "2d", 0, 0.5, 0.5], ["Pu", "4h", 0, 0.1668, 0.5], ["Te", "4i", 0.2381, 0, 0.6972], ["Te", "8j", 0.2289, 0.3366, 0.6959]], "relaxed_in": "r²SCAN+rVV10", "starting_structure": "a calculated one from the Alexandria database"}, "ground_state": {"method": "r²SCAN+rVV10", "program": "dft", "energy_above_hull_meV_per_atom": 0}, "notes_on_the_results": {"notes": ["By their coarse meshes of k-points, the list's energies can be several meV off.", "Spins are opposed in half of the Pu–Pu pairs at 4.64 Å and in all at 4.65 Å. The spins form (1 1 −1) layers 2.1 to 4.1 Å apart, two up and two down.", "This is the lowest state found from 12 collinear starts. The list's distances and energies, per Pu, are from rougher runs with fewer k-points, on the structure relaxed from parallel spins. With the two compared states relaxed and with the full k-points, this state lies 5.7 meV per Pu below parallel spins. The list leaves out further states, from +9.9 up.", "In its magnetic order, a distortion strains the crystal by up to 0.3% and shifts atoms by up to 0.01 Å, which is averaged out in the structure that is given.", "The ground state's Fermi level lies less than 0.1 eV above a gap of about 0.4 eV, with 2 electrons between them for every 24 atoms. Spin–orbit coupling, which is left out, splits the 5f bands of plutonium, and DFT can miss strong correlation in them, so the real states at the Fermi level may be quite different.", "A further run with spin–orbit coupling didn't finish."]}}